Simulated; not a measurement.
{"formula": "ZnBeTe2", "space_group": "Pmn2_1", "property": "point defect", "of": {"defect": "interstitial H"}, "method": {"name": "HSE06 supercell at one k-point, with the atoms held where r²SCAN+rVV10 left them after a search in PBEsol, and corrected for its size", "program": "VASP 6.6.1, with our DFT code for the band gap and the permittivities, and pydefect 0.10.1 for the correction", "known_error": "Hydrogen's levels were 0.09 eV from measured ones on average in eight semiconductors."}, "notes": ["Charges from +1 to −1 were calculated, in a supercell of 48 atoms whose images lie 9.9 Å apart. There, at one mean-value k-point, away from Γ, VASP relaxed twelve defect structures with PBEsol, and then, with r²SCAN+rVV10, the best at each charge that the defect held. A relaxation stops, often at its first step in the second functional, once it is predicted to gain under 4 meV more in the first or 8 meV in the second, and that gain is counted. One that runs out of steps may have up to 50 meV left. The size correction (after Kumagai and Oba) uses a static permittivity of 9.0 to 9.3 by axis.", "Only its likeliest places were calculated, so a lower one may have been missed. Only the nearest neighbours are listed, so longer bonds may be left out.", "The remaining notes are on the crystal's structure and ground state.", "The gap in r²SCAN+rVV10 is typically 20 to 30% too narrow, by our tests.", "With spin–orbit coupling a gap in r²SCAN+rVV10 is usually too narrow, so it needn't be nearer the real one than the gap without."], "caution": "Some of these results are doubtful; see the notes after them.", "structure": {"cell": {"a": 4.121, "b": 7.19, "c": 6.796}, "sites": [["Zn", "2a", 0, 0.0901, 0], ["Be", "2a", 0, 0.4222, 0.4972], ["Te", "2a", 0, 0.1013, 0.3837], ["Te", "2a", 0, 0.4316, 0.8623]], "relaxed_in": "r²SCAN+rVV10", "starting_structure": "a calculated one from the Alexandria database"}, "values": {"host_band_gap_eV": 2.57, "stable_charges": [1, -1], "transition_levels": [{"charges": "+1/-1", "above_valence_band_eV": 0.48, "below_conduction_band_eV": 2.09}]}, "ground_state": {"method": "r²SCAN+rVV10", "program": "our DFT code", "energy_above_hull_meV_per_atom": 24, "magnetic_order": "none"}, "notes_on_the_results": {"notes": ["VASP then ran HSE06 on four of the defect's structures and on the perfect cell, with the atoms held. Those are the states that were stable in r²SCAN or might become so, and the hybrid hasn't tested any other charge. The valence-band top is the perfect cell's highest level, moved by r²SCAN's step from its k-point to the true top, and the gap of 2.6 eV is HSE06's by our DFT code. These values leave out spin–orbit coupling, which narrows the ground state's gap by 0.25 eV.", "As the Fermi level rises through the gap, the defect's charge goes from +1 to −1. (+1/−1) lies 0.48 eV above the valence-band top and 2.09 eV below the conduction-band bottom. It takes more than one electron at once (negative U), and there the charge 0 lies 0.40 eV higher.", "Counting from the valence-band top, the study from r²SCAN+rVV10's energies, in the same gap, has (+1/−1) at 0.43 eV.", "At a charge of +1, it has 1 Te at 1.71 Å and 1 Zn at 1.91 Å. At a charge of −1, it has 2 Be at 1.44 Å, and 2 Be atoms have moved 1.1 Å towards it.", "HSE06 often makes so wide a gap too narrow, by a few tenths of an eV or, in the widest, by over 2 eV, so levels may lie further from one edge or both than is given, and one just inside the true gap may be missed."]}, "run_times": {"this_property": ["Our DFT code, r²SCAN single point, 2 runs (8 atoms): 4 s (54 k-points) and 10 s (180 k-points) on 4 vCPUs (AMD EPYC).", "Our DFT code, r²SCAN single point with band energies, 4 runs (8 atoms, 54 k-points): from 6 s (bands at 7 k-points) to 14 s (bands at 78 k-points) on 4 vCPUs (AMD EPYC), summing to 34 s.", "Our DFT code, HSE06 single point with band energies (8 atoms, 54 k-points, bands at 3 k-points): 48 s on 16 vCPUs (AMD EPYC).", "Our DFT code, r²SCAN single point with band energies (8 atoms, 108 k-points, bands at 4 k-points): 16 s on 4 vCPUs (AMD EPYC).", "Our DFT code, r²SCAN DFPT Γ-point phonons, permittivity and Born charges with their ground state (8 atoms, 72 k-points, further k-points of its own for the field's response): 38 s on 16 vCPUs (AMD EPYC).", "pydefect, finite-size charge corrections, 21 runs: 2 to 4 s each on 4 vCPUs, summing to 46 s.", "Its runs, timed or not, include those on the perfect crystal, and the semilocal search for the defect's structures."]}}